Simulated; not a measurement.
{"material": "A free film of antipolar orthorhombic (Pbca) Hf0.5Zr0.5O2 with (100) faces, 6 layers of cations thick, at its crystal's own lattice, with 2 × (NH3 taken up) on each face of the cell", "series": ["A free film of antipolar orthorhombic (Pbca) Hf0.5Zr0.5O2 with (100) faces, 6 layers of cations thick, at its crystal's own lattice, with both faces ended alike. What changes is the ending.", "A free film of Hf0.5Zr0.5O2 with faces that come from the fluorite cube's {100}, 6 layers of cations thick, at its crystal's own lattice, with 2 × (NH3 taken up) on each face of the cell. What changes is the phase and its face.", "A free film of a compound in the phase antipolar orthorhombic (Pbca) with (100) faces, 6 layers of cations thick, at its crystal's own lattice, with 2 × (NH3 taken up) on each face of the cell. What changes is the compound.", "A free film of antipolar orthorhombic (Pbca) Hf0.5Zr0.5O2 with (100) faces, 6 layers of cations thick, at its crystal's own lattice, with n × (NH3 taken up) on each face of the cell. What changes is the number n."], "method": "Plane-wave PAW DFT in VASP 6.6.1, with static nuclei and a 600 eV cutoff, on a neutral periodic film of Zr6Hf6O24H12N4 with 14 Å of vacuum and a dipole correction. It was cut from the crystal's r²SCAN+rVV10 structure (indexed on a cell of 10.023, 5.238 and 5.063 Å at 90.0°, 90.0° and 90.0°), with a face of 5.063 × 5.238 Å at 90.0°. Hf and Zr fill alternate planes, which cross the film. Energies are on a 2×2 k-mesh that is shifted off Γ. Levels are on a 2×2 one with Γ, which can miss a band's edge, and so are HSE06's energies, as differences from r²SCAN+rVV10's. One-shot HSE06 is HSE06's energy and levels on r²SCAN+rVV10's orbitals, without self-consistency. There is no vibrational energy, substrate or electrode. The learned potential PET-MAD, with an electrostatic term of ours, relaxed 613 arrangements of a face on 1 cut of the crystal, with the inside held, and then 39 whole films. It also relaxed 3 starts made from the forms that like films take at another thickness or strain, in a smaller cell or in a like compound, or from its own with Hf and Zr exchanged. With steps from PET-MAD, r²SCAN+rVV10 relaxed 4 structures, and this is the lowest that keeps the phase. The others ended +0.62, +0.64 and +0.68 eV from it. No larger cell was searched, and no other phase unless this film or a like one fell into it. Every atom was free, with no symmetry. The other functionals' values are single points on that structure and on its crystal's. By our own marks, a film keeps its phase if at most a twentieth of its middle layers' bonds break, as few are new, and as vectors they lie within 0.35 Å of the crystal's on average. A bond that moves by over 1.2 Å counts as broken.", "known_errors": ["r²SCAN+rVV10's adsorption energies of water, with no vibrations, against 10 heats measured on oxides' powders: 39% off on average (our mark is 25%), and 10 are too large in size; the changes between them are 59% off (mark 50%), and 26 of 33 go the right way. This missed our marks.", "r²SCAN+rVV10's adsorption energies of water and ammonia, with no vibrations, against 6 from thermal desorption off single faces of TiO2 and MgO: 24% off on average (our mark is 25%), and 5 are too large in size; the changes between them are 40% off (mark 50%), and 6 of 6 go the right way. This met our marks.", "r²SCAN+rVV10's surface energies with water, against 7 measured on powders: 62% off on average (our mark is 25%), and 0 are too large in size; the changes between them are 92% off (mark 50%), and 13 of 17 go the right way. This missed our marks.", "The crystals' ionisation energies in HSE06, one-shot or self-consistent, against 9 from photoemission on oxides and GaN: 7% off on average (our mark is 10%), and 3 are too large in size; the changes between them are 71% off (mark 50%), and 24 of 27 go the right way. This missed our marks.", "A search with twice the effort, from another seed, found a lower form, by over 0.02 J/m², in 3 of 34 films with an ending or moved ions that keep their phase. The largest gain was 0.09 J/m², or 8% of their mean surface energy.", "The records give the forms so found, but a film with no such start may have missed as much.", "With hydrogen on the faces, the levels depend on which of several nearly tied arrangements is lowest. In 33 of our first 94 watered films with several forms, those within 0.1 eV of each other differed by over 0.5 eV in the vacuum's step, and by up to 1.9 eV, or 30% of an ionisation energy.", "In PBEsol, Quantum ESPRESSO's energies for each area differ from VASP's by 1.1% on average, in 82 of our bare films.", "On average over the 306 of our bare Hf0.5Zr0.5O2 films that had both, one-shot HSE06 differs from self-consistent HSE06 by 0.2% in the energy for each area, +0.05 eV (+0.6%) in the ionisation energy and +0.13 eV (+2.4%) in the gap."], "doubts": ["Some of these results are doubtful; see the notes after them."], "thickness_at_the_crystal's_density_nm": 1.5, "r²SCAN+rVV10_phase": "Of the 40 bonds that its middle has as cut, it has broken 0, and it has made 0 new. As vectors they lie 0.02 Å from the crystal's. The coordination there is 6.9. So it keeps its phase.", "energies": {"about": "The film's energy over that of its crystal and the gases, for the area of its two faces, so it's their mean. The cell takes up 4 NH3, as free molecules at 0 K.", "surface_energy_J_per_m2": {"r²SCAN+rVV10": 0.524, "r²SCAN": 0.513, "PBEsol": 0.35, "LDA": 0.059, "one-shot HSE06": 0.616, "HSE06": 0.608, "spread_as_percent_of_the_main_value": 106}, "the_compound's_usual_phase": "monoclinic (P2₁/c)", "the_film's_energy_over_that_phase's_crystal_and_the_gases_meV_per_cation": {"r²SCAN+rVV10": 166.2, "r²SCAN": 182.6, "PBEsol": 137.4, "LDA": 43.0, "one-shot HSE06": 224.9, "HSE06": 223.3}, "its_own_crystal's_part_of_that_meV_per_cation": {"r²SCAN+rVV10": 21.6, "r²SCAN": 40.9, "PBEsol": 40.9, "LDA": 26.8, "one-shot HSE06": 54.8, "HSE06": 55.4}, "coverage": "7.54 × (NH3 taken up) per nm²", "energy_of_the_change_from_the_bare_film_eV": {"for": "each (NH3 taken up)", "r²SCAN+rVV10": -1.415, "r²SCAN": -1.218, "PBEsol": -1.225, "LDA": -1.649, "one-shot HSE06": -1.019, "HSE06": -1.022, "methods_agree_on_the_sign": "yes"}}, "r²SCAN+rVV10_stress": {"about": "The film's stress beyond its crystal's, as the mean of its two faces. It's positive where a face would shrink, and x is along the cell's first axis.", "surface_stress_N_per_m": {"xx": -1.7, "yy": -0.69, "xy": 0.0}}, "levels_eV": {"the_top's_vacuum_over_the_bottom's": {"r²SCAN+rVV10": 0.0, "r²SCAN": 0.0, "PBEsol": 0.0, "LDA": 0.0, "HSE06": 0.0}, "about_the_edges": "Against the vacuum beside each face. The film's own edges are its last filled and first empty levels, wherever in the film they lie. The crystal's edges are those of the bulk, placed by the mean potential at the middle layers' cations, so they leave out surface states and confinement.", "the_film's_own_edges": {"r²SCAN+rVV10": {"top": {"ionisation_energy": 4.63, "electron_affinity": 0.45}, "bottom": {"ionisation_energy": 4.63, "electron_affinity": 0.45}, "gap": 4.18}, "one-shot HSE06": {"top": {"ionisation_energy": 5.37, "electron_affinity": 0.57}, "bottom": {"ionisation_energy": 5.37, "electron_affinity": 0.56}, "gap": 4.81}, "HSE06": {"top": {"ionisation_energy": 5.28, "electron_affinity": 0.58}, "bottom": {"ionisation_energy": 5.28, "electron_affinity": 0.57}, "gap": 4.71}}, "the_crystal's_edges": {"r²SCAN+rVV10": {"top": {"ionisation_energy": 4.63, "electron_affinity": 0.15}, "bottom": {"ionisation_energy": 4.63, "electron_affinity": 0.15}, "gap": 4.48}, "one-shot HSE06": {"top": {"ionisation_energy": 5.39, "electron_affinity": -0.32}, "bottom": {"ionisation_energy": 5.39, "electron_affinity": -0.32}, "gap": 5.71}, "HSE06": {"top": {"ionisation_energy": 5.3, "electron_affinity": -0.32}, "bottom": {"ionisation_energy": 5.3, "electron_affinity": -0.32}, "gap": 5.62}}, "change_in_the_crystal's_ionisation_energy_from_the_bare_film_as_the_faces'_mean": {"r²SCAN+rVV10": -3.21, "one-shot HSE06": -3.21, "HSE06": -3.29, "methods_agree_on_the_sign": "yes"}}, "r²SCAN+rVV10_structure": {"about": "Coordinations are Hoppe's effective ones, with their weighted bond lengths. An anion's charge is Bader's, with its hydrogens'. A face's anions are those down to 1.2 Å under its outer layer of cations.", "space_group_within_0.05_A": "P2_1", "its_cut_leaves_two_like_faces": true, "the_crystal": {"coordination": 6.9, "bond_A": 2.141, "bader_charge_e": 2.67, "anions": ["8 O on 3 cations at 2.11 Å, -1.33 e", "8 O on 4 cations at 2.18 Å, -1.34 e"]}, "layers_of_cations_from_the_top": {"coordination": [6.6, 6.8, 6.9, 6.9, 6.8, 6.6], "bond_A": [2.147, 2.138, 2.143, 2.143, 2.138, 2.147], "bader_charge_e": [2.61, 2.66, 2.67, 2.67, 2.66, 2.61]}, "spacings_between_them_A": [2.281, 2.7, 2.31, 2.7, 2.281], "their_changes_from_the_crystal's_percent": [-1.4, 0.1, -0.1, 0.1, -1.4], "each_face's_anions_and_any_foreign_ones_inside": {"top": ["2 NH3 on 1 cation at 2.35 Å, +0.03 e", "2 O on 2 cations at 2.05 Å, -1.30 e", "2 O on 4 cations at 2.21 Å, -1.35 e"], "bottom": ["2 NH3 on 1 cation at 2.35 Å, +0.04 e", "2 O on 2 cations at 2.05 Å, -1.30 e", "2 O on 4 cations at 2.21 Å, -1.35 e"]}, "cell_A": [[5.063, 0.0, 0.0], [0.0, 5.238, 0.0], [0.0, 0.0, 32.0]], "fractional_positions": {"H": "0.6706 0.9731 0.7809; 0.1691 0.5262 0.7781; 0.5620 0.7044 0.7578; 0.0682 0.7986 0.7552; 0.3996 0.9851 0.7515; 0.8984 0.5221 0.7487; 0.6029 0.0216 0.2513; 0.1019 0.4847 0.2486; 0.4332 0.2980 0.2447; 0.9393 0.2041 0.2422; 0.3322 0.0253 0.2219; 0.8312 0.4730 0.2191", "N": "0.5804 0.8976 0.7555; 0.0821 0.6050 0.7527; 0.4192 0.1045 0.2473; 0.9211 0.3973 0.2445", "O": "0.6050 0.3704 0.7225; 0.1067 0.1330 0.7223; 0.4991 0.7668 0.6652; 0.0027 0.7303 0.6648; 0.4988 0.2425 0.6475; 0.0017 0.2552 0.6474; 0.8738 0.8782 0.5914; 0.3709 0.6276 0.5907; 0.3685 0.1258 0.5659; 0.8709 0.3797 0.5649; 0.0045 0.7597 0.5073; 0.5008 0.7365 0.5072; 0.0004 0.2364 0.4928; 0.4968 0.2596 0.4927; 0.6302 0.8795 0.4350; 0.1328 0.6256 0.4341; 0.1303 0.1273 0.4093; 0.6274 0.3780 0.4086; 0.4994 0.7550 0.3526; 0.0023 0.7422 0.3525; 0.4984 0.2301 0.3352; 0.0020 0.2666 0.3348; 0.3945 0.6328 0.2777; 0.8961 0.8702 0.2775", "Zr": "0.7588 0.0576 0.6924; 0.7482 0.5397 0.6202; 0.7461 0.0342 0.5362; 0.7551 0.5342 0.4638; 0.7529 0.0395 0.3798; 0.7423 0.5573 0.3076", "Hf": "0.2598 0.4445 0.6911; 0.2473 0.9584 0.6207; 0.2458 0.4618 0.5360; 0.2554 0.9618 0.4640; 0.2538 0.4582 0.3793; 0.2413 0.9442 0.3089"}}, "notes_on_the_results": {"doubts": ["The first empty level of the film lies so near the vacuum's that it may be a state of the vacuum.", "The bare film that its change counts from is only metastable, 0.36 J/m² over one that has left the phase, in r²SCAN+rVV10."]}, "run_times": ["a crystal's r²SCAN+rVV10 relaxation in VASP, with steps from PET-MAD, 2 runs (12 to 24 atoms): 255 to 776 s each on 16 vCPUs (AMD EPYC).", "a search of the faces with the learned potential PET-MAD, 5 runs (36 to 52 atoms): 137 to 495 s each on 16 vCPUs (AMD EPYC, Intel Xeon).", "a film's r²SCAN+rVV10 relaxation in VASP, with steps from PET-MAD, 8 runs (36 to 52 atoms): 501 to 788 s each on 16 vCPUs (AMD EPYC, Intel Xeon).", "relaxations with the learned potential PET-MAD, 8 runs (36 to 52 atoms): 35 to 100 s each on 8 vCPUs (AMD EPYC, Intel Xeon).", "a film's single points in VASP, in r²SCAN+rVV10, r²SCAN, PBEsol and the LDA, with Bader's charges by critic2, 2 runs (36 to 52 atoms): 619 to 765 s each on 16 vCPUs (AMD EPYC, Intel Xeon).", "a film's one-shot HSE06 single point in VASP, after one in r²SCAN+rVV10, 2 runs (36 to 52 atoms): 341 to 557 s each on 16 vCPUs (AMD EPYC, Intel Xeon).", "a film's HSE06 single point in VASP, after one in r²SCAN+rVV10, 2 runs (36 to 52 atoms): 1,711 to 3,365 s each on 32 vCPUs (AMD EPYC, Intel Xeon).", "a crystal's single points in VASP, in r²SCAN+rVV10, r²SCAN, PBEsol and the LDA, with Bader's charges by critic2 (24 atoms): 262 s on 8 vCPUs (Intel Xeon).", "a crystal's one-shot HSE06 single point in VASP, after one in r²SCAN+rVV10, 2 runs (24 atoms): 183 to 281 s each on 16 vCPUs (AMD EPYC, Intel Xeon).", "a crystal's HSE06 single point in VASP, after one in r²SCAN+rVV10, 3 runs (12 to 24 atoms): 929 to 4,930 s each on 32 vCPUs (AMD EPYC).", "a crystal's single points in VASP, in r²SCAN+rVV10, r²SCAN, PBEsol and the LDA, with Bader's charges by critic2, 2 runs (12 to 24 atoms): 322 to 505 s each on 16 vCPUs (AMD EPYC).", "a crystal's one-shot HSE06 single point in VASP, after one in r²SCAN+rVV10 (12 atoms): 210 s on 8 vCPUs (AMD EPYC).", "a molecule's r²SCAN+rVV10 relaxation in VASP, and its single points in the other functionals (4 atoms): 344 s on 16 vCPUs (Intel Xeon)."]}